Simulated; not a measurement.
{"formula": "YZrGa", "space_group": "I4/mmm", "property": "magnetic ordering temperature, exchange couplings and magnons", "method": {"name": "r²SCAN linear response, with a classical Monte Carlo", "program": "The DFT code and UppASD 6.0.2"}, "notes": ["The spins are turned slightly, with all the electrons free to relax, and the energy is mapped on E = −Σ J e·e over pairs of unit vectors, so a positive J favours parallel spins.", "The Curie–Weiss temperature is much rougher than an ordering temperature, and can have the wrong sign where couplings compete.", "A coupling's neighbours are the number of such pairs that an atom of its first site has, on average."], "caution": "Some of these results are doubtful; see the notes after them.", "structure": {"cell": {"a": 4.231, "c": 15.926}, "sites": [["Y", "4e", 0, 0, 0.1773], ["Zr", "4c", 0, 0.5, 0], ["Ga", "4e", 0, 0, 0.3721]], "relaxed_in": "r²SCAN", "starting_structure": "a calculated one from the Alexandria database"}, "values": {"curie_temperature_K": 44, "mean_field_temperature_K": 52, "curie_weiss_temperature_K": 30, "model_keeps_the_order": true, "magnon_bandwidth_meV": 212, "mean_spins_with_what_they_induce_μB": {"Y": 0.2, "Zr": 0.21}, "chief_couplings": [{"pair": "Zr–Zr", "distance_Å": 2.99, "neighbours": 4, "spins": "parallel", "J_meV": 1.32}, {"pair": "Zr–Zr", "distance_Å": 4.23, "neighbours": 2, "spins": "parallel", "J_meV": -0.66}, {"pair": "Zr–Zr", "distance_Å": 4.23, "neighbours": 2, "spins": "parallel", "J_meV": 0.37}, {"pair": "Y–Zr", "distance_Å": 3.53, "neighbours": 4, "spins": "opposed", "J_meV": -0.43}, {"pair": "Y–Zr", "distance_Å": 5.51, "neighbours": 8, "spins": "opposed", "J_meV": 0.25}, {"pair": "Y–Y", "distance_Å": 3.78, "neighbours": 4, "spins": "parallel", "J_meV": 1.68}, {"pair": "Y–Y", "distance_Å": 4.23, "neighbours": 4, "spins": "parallel", "J_meV": 0.46}, {"pair": "Y–Y", "distance_Å": 7.06, "neighbours": 4, "spins": "parallel", "J_meV": 0.49}]}, "ground_state": {"method": "r²SCAN", "program": "dft", "energy_above_hull_meV_per_atom": 17, "magnetic_order": "ferrimagnetic", "kind_of_order_is_decided_in_this_method": false}, "notes_on_the_results": {"notes": ["No d or f shell in it has a moment of over 0.25 μB, so the model takes the atoms with the largest moments for its spins. Such moments needn't act as rigid spins, so its temperatures may be far off.", "In this calculation it is a metal.", "All of one atom's couplings add up to: Y +14.3, Zr +5.49 meV. In such a sum each counts as positive where it favours this order. The model fades them out between 12 and 24 Å, and each sum is of the faded ones, though the chief couplings are given whole. Couplings that aren't listed change these sums markedly. In the model, parallel spins lie 1.0 meV per spin above this order, with the structure held.", "In the model this order is stable against every small turn, so no spiral, canting or other order lies lower.", "Moments this small change their size as they turn, which the model leaves out, so the temperatures may be wrong by a factor of two or more. Couplings that oppose this order cancel 43% of those that favour it. The Monte Carlo's figure is sensitive to errors in that share. In a ferrimagnet the Curie–Weiss temperature describes only the susceptibility far above the transition, and says little about the transition itself.", "The magnons are from linear spin-wave theory without anisotropy, and the long waves' energy doesn't go as the square of their wavevector, so no stiffness is given for them. The higher magnons would be broadened by the electrons' spin flips. The model holds these small moments at a fixed size, so its magnons may be far off.", "The response is on a k-mesh of 864 points, with a smearing of 0.1 eV.", "A metal's distant couplings converge slowly. In our test on 142 metals of up to 16 atoms, by the force theorem, a k-mesh 1.5 times as fine, with the couplings faded out by 36 Å, changed the mean-field temperature by a median 1%. It changed those stiffnesses and magnon speeds that we would give as values by a median 3%, and one in ten by over 14%, and it reversed the order's stability against small turns in 9 of the metals.", "The remaining notes are on the crystal's structure and ground state.", "The magnetic order is undecided, since the lowest states are too close to rank with confidence. DFT often gives a metal weak moments that the real one lacks, so this one's may not be real."]}, "run_times": {"this_property": ["r²SCAN single point (6 atoms, 100 k-points, spin-polarised, light settings): 12 s on 4 vCPUs (AMD EPYC).", "r²SCAN single point with exchange couplings (6 atoms, 864 k-points, spin-polarised): 43 min on 8 vCPUs (Intel Xeon).", "UppASD, classical Heisenberg Monte Carlo temperature scan with the model's ground state and spin waves (4 spins and 3,279 couplings per cell, supercells of some thousands of spins): 5.0 min on 4 vCPUs (AMD EPYC).", "Together these used 6.1 vCPU-hours."]}}